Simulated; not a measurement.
{"formula": "NdAgAs2", "space_group": "P4/nmm", "property": "optical response and colour of a metal", "method": {"name": "r²SCAN", "program": "our DFT code", "known_error": "In our tests on 21 metals, its reflectance near 633 nm missed the measured one by 4 percentage points in the median, but by 19 to 28 in copper, TiN and AuAl₂, and in an earlier test by 38 in VN."}, "notes": ["The spectrum is that of independent particles, without local fields or spin–orbit coupling. The free electrons' damping isn't calculated, but taken as 0.1 eV. The transitions between bands are smeared by 0.1 eV, and their lifetimes, which would smooth peaks and dips, are left out.", "A reflectance is a flat surface's at normal incidence, and the colour is that of its mirror reflection in daylight. They and ε are means over polarisations. The film is free-standing and has that mean ε, and the sunlight is AM1.5G. The sphere is far smaller than the wavelength, and a value for a range is a mean over photon energy. The dip is the lowest clear local minimum from 390 to 750 nm, and its place is only rough.", "r²SCAN puts the filled d bands of Ag too high, so any transitions from them begin too low, in a true metal by some tenths of an eV. The 4f electrons of Nd are held in the core, so every transition from or to them is missing.", "The lowest plasmon is taken as the first energy at which ε₁ rises through zero with an ε₂ under 2, or under 5 if that zero is sharp. The strongest peak of energy loss can lie far higher. Over 8 eV ε₁ often grazes zero, so the plasmon can be many eV wide, and another zero could have counted. Its energy hasn't been tested against measurement.", "The remaining notes are on the crystal's structure and ground state.", "A real form can lie above another if it is made at high pressure or temperature. DFT can also misrank two forms, as r²SCAN puts rutile above anatase, and hcp Co above bcc.", "Nd is calculated as trivalent, with its 4f electrons held in the core, so their moment and levels are left out. Its PAW file is pslibrary's, regenerated with an added f projector that was set by agreement with VASP."], "caution": "The crystal's structure or ground state is in some doubt; see the notes after the results.", "values": {"unscreened_plasma_energy_of_free_electrons_eV": 4.97, "least_unscreened_plasma_energy_over_polarisations_eV": 0.98, "polarisation_of_plasmon_and_onset": "across c", "lowest_plasmon_eV": 14.88, "interband_onset_eV": null, "reflectance_percent": {"450 nm": 39, "550 nm": 44, "633 nm": 45, "650 nm": 46}, "permittivity_at_633_nm": {"ε1": 4.5, "ε2": 12}, "dip_in_reflectance": {"wavelength_nm": 410, "reflectance_percent": 37}, "interband_ε2": {"0.5 eV": 22, "0.75 eV": 12, "1 eV": 10, "1.25 eV": 10, "1.5 eV": 9.6, "2 eV": 12, "3 eV": 10, "5 eV": 8.3}, "colour_CIELAB": {"L*": 72, "a*": 2, "b*": 5, "C*": 5}, "sunlight_absorbed_by_an_opaque_piece_percent": 48, "daylight_through_a_10_nm_film_percent": 36, "width_of_hyperbolic_range_eV": 1.01, "absorption_of_a_small_sphere_in_water_um2_per_um3": {"400 to 700 nm": 17, "700 to 1350 nm": 7.6}, "mean_interband_ε2_from_800_to_2500_nm": 12}, "structure": {"origin_choice": 2, "cell": {"a": 4.033, "c": 10.68}, "sites": [["Nd", "2c", 0.25, 0.25, 0.2727], ["Ag", "2a", 0.75, 0.25, 0], ["As", "2b", 0.75, 0.25, 0.5], ["As", "2c", 0.25, 0.25, 0.8239]], "relaxed_in": "r²SCAN", "starting_structure": "a measured one from the Crystallography Open Database"}, "ground_state": {"method": "r²SCAN", "program": "our DFT code", "energy_above_hull_meV_per_atom": 12, "magnetic_order_without_4f_moments": "none"}, "notes_on_the_results": {"notes": ["The free electrons' plasma energy is 4.97 eV (6.0 across c and 1.0 along c). The plasmon is given for light polarised across c, where the crystal conducts best. That polarisation's ε₁ first rises through zero at 2.32 eV, but with an ε₂ of 8.8 that is too damped to count as a plasmon. The lowest zero that is sharp, or has little loss, is the plasmon at 14.88 eV.", "Up to 8 eV, the mean ε₂ of the transitions between bands has a local peak of 14 at 4.0 eV. For light polarised across c, the ε₂ of the transitions between bands is already over 1 at 0.3 eV, the lowest energy that is looked at, so no onset is given. A clear window, in which it stays under 1 just above the plasmon, is looked for only where the plasmon lies under 5 eV.", "At 633 nm, by axis, ε is −0.85 + 11i across c and 15 + 14i along c.", "The absorption of a small sphere of it in water has no strong, clear peak between 0.5 and 5 eV, but rises to 61 μm² per μm³ by 5 eV. The sphere's plasmon needs ε₁ near −3.5 and a small ε₂.", "From 0.3 eV, the lowest energy that is looked at, to 1.31 eV the crystal is hyperbolic: ε₁ is negative for one polarisation and positive for another, and in both larger in size than ε₂. The loss matters least at 0.72 eV, where ε is −63 + 24i across c and 20 + 7.0i along c. Its upper end is set by the negative ε₁, and just beyond it ε is −11 + 11i across c.", "The remaining notes are on the crystal's structure and ground state.", "The crystal's relaxation began in space group Pmmn with 8 atoms in the primitive cell, and ended within 0.03 Å of the higher symmetry of space group P4/nmm.", "The crystal lies 12 meV per atom above another structure of this formula, one from the Materials Project in space group Pnma."]}, "run_times": {"this_property": ["Our DFT code, r²SCAN single point with independent-particle optics (8 atoms, 324 k-points, 60 empty bands): 12 min on 4 vCPUs (AMD EPYC)."]}}